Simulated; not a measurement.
{"formula": "Ca2Fe9O13", "space_group": "C2/m", "property": "relaxed structure and formation energy", "method": {"name": "r²SCAN+U (U = 2.5 eV on Fe)", "program": "dft", "known_error": "On oxides and halides with a U in our tests, it missed measured formation enthalpies by 0.03 eV per atom and volumes by 1% on average. Its competing phases and elements may have used one too. Put on one zero, their energies agreed within 0.13 meV per atom in nine of ten, but about one magnetic run in fifty ended in another state."}, "notes": ["DFT took every step of the relaxation. No distortion of lower symmetry was looked for, except any that an order of spins or orbitals brings, so the crystal may be unstable against one.", "The hull is built from a list of measured and predicted phases of these elements, in the same method. Most of those were relaxed by a learned potential and then loosely by DFT, which in a few left the potential's cell as it was.", "The energies of the metals with a U, and of O₂, F₂ and Cl₂, each have a shift that is fitted to measured formation enthalpies.", "The states at the Fermi level are averaged over about 0.1 eV.", "A label such as Fe1 counts that element's sites, in the structure's order.", "The formation energy is relative to fcc Ca, Fe's fitted energy and O₂'s fitted energy.", "r²SCAN+U can choose the wrong magnetic order, or give one to a crystal that really has none."], "caution": "Some of these results are doubtful; see the notes after them.", "structure": {"cell": {"a": 10.231, "b": 3.026, "c": 16.728, "beta": 98.71}, "sites": [["Ca", "4i", 0.2765, 0, 0.2719], ["Fe", "2a", 0, 0, 0], ["Fe", "4i", 0.1488, 0, 0.5391], ["Fe", "4i", 0.2569, 0, 0.9176], ["Fe", "4i", 0.4431, 0, 0.6221], ["Fe", "4i", 0.5011, 0, 0.8313], ["O", "2d", 0, 0.5, 0.5], ["O", "4i", 0.0797, 0, 0.6434], ["O", "4i", 0.1012, 0, 0.1131], ["O", "4i", 0.1355, 0, 0.8171], ["O", "4i", 0.1901, 0, 0.4219], ["O", "4i", 0.3774, 0, 0.0294], ["O", "4i", 0.392, 0, 0.7275]], "relaxed_in": "r²SCAN+U (U = 2.5 eV on Fe)", "before_relaxation": {"source": "a calculated one from the Materials Project", "space_group": "C2/m", "cell": {"a": 10.327, "b": 3.061, "c": 17.034, "beta": 98.79}, "sites": [["Ca", "4i", 0.2865, 0, 0.2718], ["Fe", "2a", 0, 0, 0], ["Fe", "4i", 0.1453, 0, 0.5404], ["Fe", "4i", 0.2518, 0, 0.918], ["Fe", "4i", 0.4347, 0, 0.6221], ["Fe", "4i", 0.4927, 0, 0.832], ["O", "2d", 0, 0.5, 0.5], ["O", "4i", 0.0703, 0, 0.6449], ["O", "4i", 0.1073, 0, 0.1105], ["O", "4i", 0.1252, 0, 0.817], ["O", "4i", 0.1947, 0, 0.4232], ["O", "4i", 0.3802, 0, 0.0314], ["O", "4i", 0.3804, 0, 0.7278]]}}, "values": {"formation_energy_eV_per_atom": -1.857, "energy_above_hull_meV_per_atom": 27, "band_gap_eV": 0.0, "states_at_fermi_level_per_eV_per_atom": 0.14, "unenhanced_sommerfeld_coefficient_mJ_per_K2_per_mol_of_atoms": 0.32, "density_g_per_cm3": 5.13, "volume_Å3_per_atom": 10.67, "magnetic_order": "antiferromagnetic", "kind_of_order_is_decided_in_this_method": false, "net_moment_μB_per_formula_unit": 0.0, "dimensions_of_bonding": 3, "is_polar": false, "nearest_neighbours_Å": {"Fe–O": 1.91, "Ca–O": 2.3}, "neighbours": {"Ca": "8 O (6 at 2.30 to 2.41 and 2 at 2.78 to 2.97 Å) [1 more O at 3.39 Å]", "Fe1 and Fe4": "6 O at 1.91 to 2.21 Å [FeO₆ octahedron, uneven bonds, angles 84 to 97°]", "Fe2 and Fe3": "6 O at 1.93 to 2.31 Å [FeO₆ octahedron, uneven bonds, angles 82 to 99°]", "Fe5": "6 O (5 at 1.92 to 2.13 and 1 at 2.47 Å) [FeO₆ octahedron, uneven bonds, angles 78 to 102°]", "O1": "6 Fe (4 at 2.18 and 2 at 2.21 Å)", "O2 and O4": "3 Fe at 1.93 to 2.08 Å and 2 Ca at 2.39 to 2.41 Å", "O3 and O5": "5 Fe at 2.01 to 2.26 Å and 1 Ca at 2.78 to 2.97 Å", "O6": "6 Fe at 2.07 to 2.47 Å", "O7": "2 Fe at 1.91 and 1.92 Å (129° apart) and 2 Ca at 2.30 Å"}, "shortest_distances_of_other_pairs_Å": {"Fe–Fe": 3.02, "Ca–Ca": 3.03, "Ca–Fe": 3.06}, "lowest_mixture_of_other_formulas": [{"formula": "CaFe3O5", "space_group": "Cmcm", "share_of_atoms": 0.75, "formation_energy_eV_per_atom": -2.031, "structure_is_from": "the Materials Project"}, {"formula": "Fe3O4", "space_group": "Imma", "share_of_atoms": 0.219, "formation_energy_eV_per_atom": -1.65, "structure_is_from": "the Materials Project"}, {"formula": "Fe", "share_of_atoms": 0.031}], "energy_above_that_mixture_meV_per_atom": 27, "lower_form_from_a_second_start": {"space_group": "C2/m", "cell": {"a": 10.208, "b": 3.033, "c": 16.686, "beta": 100.09}, "sites": [["Ca", "4i", 0.2691, 0, 0.2683], ["Fe", "2a", 0, 0, 0], ["Fe", "4i", 0.151, 0, 0.54], ["Fe", "4i", 0.26, 0, 0.9211], ["Fe", "4i", 0.4477, 0, 0.6219], ["Fe", "4i", 0.5023, 0, 0.8353], ["O", "2d", 0, 0.5, 0.5], ["O", "4i", 0.0856, 0, 0.6449], ["O", "4i", 0.1079, 0, 0.1251], ["O", "4i", 0.1309, 0, 0.8185], ["O", "4i", 0.1864, 0, 0.4217], ["O", "4i", 0.3742, 0, 0.0342], ["O", "4i", 0.3989, 0, 0.728]]}}, "notes_on_the_results": {"notes": ["Through its 8 O, Ca shares faces with 2 Ca, edges with 10 Fe, and corners with 6 Fe. Through its 6 O, each Fe shares edges with 0 to 3 Ca and 7 to 12 Fe, and corners with 0 to 2 Ca and 4 to 5 Fe (Fe–O–Fe 129 to 180°).", "Started from a learned potential's guess instead, DFT relaxes the crystal into another form, with space group C2/m and 10.59 Å³ per atom, which is 8 meV per atom lower. That form is antiferromagnetic, with moments of up to 3.88 μB within atomic spheres.", "Neighbours in that form: Ca has 8 O at 2.30 to 2.83 Å [1 more O at 3.38 Å]. Fe1, Fe2 and Fe3 have 6 O at 1.97 to 2.26 Å [FeO₆ octahedron, uneven bonds, angles 84 to 95°]. Fe4 has 6 O at 1.92 to 2.19 Å [FeO₆ octahedron, uneven bonds, angles 84 to 96°]. Fe5 has 6 O (1 at 1.91, 4 at 2.06 and 1 at 2.32 Å) [FeO₆ octahedron, uneven bonds, angles 83 to 98°]. O1 and O6 have 6 Fe at 2.04 to 2.32 Å. O2 and O4 have 3 Fe at 1.97 to 2.06 Å and 2 Ca at 2.42 to 2.44 Å. O3 and O5 have 5 Fe at 2.06 to 2.26 Å and 1 Ca at 2.65 to 2.83 Å. O7 has 2 Fe at 1.91 and 1.92 Å (132° apart) and 2 Ca at 2.30 Å. The shortest Fe–Fe distance is 2.98 Å, Ca–Ca 3.03 Å and Ca–Fe 3.14 Å.", "The other values and the later notes are of the crystal, and not of that form.", "Another structure of this formula, one from the Materials Project in space group C2/m too, with much the same sites, lies 8 meV per atom below the crystal. That structure has a formation energy of −1.865 eV per atom and 10.6 Å³ per atom, and is listed with 24 atoms in its primitive cell. On its own mesh of k-points, that structure's gap is 0.4 eV in r²SCAN+U (a full calculation may find another magnetic order, and a gap that differs by about 1 eV).", "The lowest calculated mixture of competing phases rests on the fitted energy of Fe, with which that metal's compounds are usually off by 0.1 eV for each of its atoms, and seldom by over 0.3. Alloys and other metal-rich compounds of Fe are left out in r²SCAN+U, and one of them might lower the mixture.", "The magnetic order is undecided, since the lowest states are too close to rank with confidence.", "The gap depends on the order: in r²SCAN+U and on the same k-points, another state, with a net moment of 6.0 μB per formula unit, has a gap of 0.24 eV.", "Occupations of the d shells' natural orbitals, out of 1 for each spin, with U = 2.5 eV on Fe: Fe1, majority 1.00 × 3, 0.99 × 2 and minority 0.28 × 2, 0.09 × 2, 0.08; Fe2, majority 1.00 × 3, 0.99, 0.98 and minority 0.97, 0.16, 0.09, 0.05, 0.04; Fe3, majority 1.00 × 2, 0.99 × 2, 0.98 and minority 0.99, 0.16, 0.07, 0.05 × 2; Fe4, majority 1.00 × 3, 0.99 × 2 and minority 0.27 × 2, 0.11 × 2, 0.08. Other sites are left out.", "The electrons with a U may settle in several states, and this is the lowest that a search found in this cell.", "The crystal comes out as a metal with its U, which suits insulators: a U favours moments, and an order of charges or orbitals that would open a gap can be missed."]}, "run_times": {"relaxation_and_ground_state": ["The learned potential PET-OMat, first guess at the structure, which DFT may not use (24 atoms): 9 s on 4 vCPUs (Intel Xeon).", "r²SCAN+U single point, 7 runs (24 atoms): from 21 s (80 k-points, light settings) to 77 s (40 k-points, spin-polarised) on 4 vCPUs (AMD EPYC), summing to 4.2 min.", "r²SCAN+U single point, 156 runs: from 10 s (24 atoms, 80 k-points, spin-polarised, light settings) to 2.5 min (24 atoms, 384 k-points, spin-polarised) on 16 vCPUs, summing to 80 min.", "r²SCAN+U search for the lowest filling of the orbitals, 2 runs (24 atoms, 15 k-points, spin-polarised, light settings): 4.8 to 25 min each on 4 vCPUs (AMD EPYC).", "r²SCAN+U search for the lowest filling of the orbitals, 2 runs (48 atoms, 15 k-points, spin-polarised, light settings): 37 s to 1.7 min each on 16 vCPUs (AMD EPYC).", "r²SCAN+U relaxation, 7 runs (spin-polarised): from 32 s (24 atoms, 60 k-points, 7 steps) to 4.7 min (24 atoms, 144 k-points, 17 steps) on 16 vCPUs (AMD EPYC), summing to 12 min.", "r²SCAN+U single point (24 atoms, 108 k-points, spin-polarised, light settings): 37 s on 16 vCPUs (AMD EPYC).", "r²SCAN+U single point with band energies (48 atoms, 192 k-points, bands at 162 k-points, spin-polarised): 3.8 min on 16 vCPUs (AMD EPYC).", "Together these used 28 vCPU-hours."]}}